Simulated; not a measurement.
{"formula": "Hf2TiAlN", "space_group": "P4/mmm", "property": "electric field gradients and quadrupole couplings", "method": {"name": "r²SCAN", "program": "dft", "known_error": "In our tests on 74 crystals, none a known magnet or with a U, 83 quadrupole couplings lay typically 10% from the measured ones, but small ones can be far off, and in four salts with nearly degenerate d orbitals Fe's Mössbauer splittings were mostly 1.6 to 3 times too large."}, "notes": ["The gradients are for atoms at rest. Vzz is the tensor's principal value of largest size. A coupling is the size of eQVzz/h, for the isotope's tabulated quadrupole moment Q (Stone, IAEA, INDC(NDS)-0833, 2021).", "Spin–orbit coupling is left out, which can move the gradients at and beside Hf. In our tests it moved some heavy elements' by next to nothing, and Bi's in Bi₂Se₃ by over half.", "The gradients are those of the magnetic state, whose order, uneven filling of the orbitals or slight distortion can give a site a gradient or an asymmetry that the structure's symmetry forbids. Where it makes a site's atoms differ, the largest is given. An NQR line leaves out the hyperfine field of that order, which would split it."], "caution": "Some of these results are doubtful; see the notes after them.", "structure": {"cell": {"a": 4.448, "c": 4.016}, "sites": [["Hf", "2e", 0, 0.5, 0.5], ["Ti", "1a", 0, 0, 0], ["Al", "1c", 0.5, 0.5, 0], ["N", "1b", 0, 0, 0.5]], "relaxed_in": "r²SCAN", "starting_structure": "a calculated one from the Alexandria database"}, "values": {"sites": {"Hf": {"Vzz_1e21_V_per_m2": -33.4, "asymmetry": 0.04, "isotope": "177Hf", "quadrupole_coupling_size_MHz": 2723, "highest_NQR_line_MHz": 583}, "Ti": {"Vzz_1e21_V_per_m2": -10.1, "asymmetry": 0.0, "isotope": "49Ti", "quadrupole_coupling_size_MHz": 60.5, "highest_NQR_line_MHz": 13.0}, "Al": {"Vzz_1e21_V_per_m2": -0.51, "asymmetry": 0.0, "Vzz_axis": "along c", "isotope": "27Al", "quadrupole_coupling_size_MHz": 1.82, "highest_NQR_line_MHz": 0.547}, "N": {"Vzz_1e21_V_per_m2": -2.25, "asymmetry": 0.0, "isotope": "14N", "quadrupole_coupling_size_MHz": 1.11, "highest_NQR_line_MHz": 0.834}}}, "ground_state": {"method": "r²SCAN", "program": "dft", "energy_above_hull_meV_per_atom": 110, "magnetic_order": "antiferromagnetic"}, "notes_on_the_results": {"notes": ["By Löwdin's projections, Al's p orbital along the axis of Vzz holds 0.86 electrons, and the two across it 0.86 each on average. These counts move charge from anions to cations, so they compare only between sites with like neighbours, and to about 0.03 electron. In our tests an imbalance of under 0.2 electron followed the gradient poorly.", "At Hf, Ti and N, a coarser mesh of k-points may change the gradient by up to a quarter, or by 0.04 × 10²¹ V/m² where it is small.", "The remaining notes are on the crystal's structure and ground state.", "Only some starts reach its moments, and DFT often gives such a metal moments that the real one lacks, so this one's may not be real."]}, "run_times": {"this_property": ["r²SCAN single point with electric field gradients, 2 runs (10 atoms, spin-polarised): 38 s (2,366 k-points) and 47 s (1,152 k-points) on 16 vCPUs.", "r²SCAN single point (10 atoms, 576 k-points, spin-polarised): 13 s on 16 vCPUs (AMD EPYC).", "Together these used 26 vCPU-minutes."]}}